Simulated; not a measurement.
{"material": "amorphous SiO₂/largely crystalline HfO₂ with an oxide layer of 50% Nd and 50% P", "family": "dipole layers between amorphous silica and largely crystalline hafnia", "design": {"dopant": "Nd", "codopant": "P", "share": 50}, "added_cations_1e14_per_cm2": {"Nd": 3.63, "P": 3.63}, "method": "Learned potentials made this structure. NEP89 quenched the two films, and PET-MAD relaxed them, and then, with every mass set to 25 u, melted the middle of the stack at 5000 K, held it at 3200 K for 4.5 ps, cooled it to 1400 K in 9 ps and then to 100 K, and relaxed it. r²SCAN in our DFT code at 500 eV (PAW, Γ point, dipole correction) then relaxed it for up to 12 steps, towards 0.12 eV/Å. Atoms tagged 0 stayed where the potentials put them, and those tagged 2 moved as one body. The undoped stacks' and crystalline oxides' values were calculated beforehand in our DFT code, with the same PAW files. A threshold shift is the vacuum step of a blank, which is the same stack with a layer of HfO₂, less this stack's. The learned potential is poor for open 4f shells, so it melted La in place of Nd, and only the DFT relaxation tells the two apart. There Nd is trivalent, with its 4f electrons held in the core, so their levels are left out of the gap. In trials with P alone, no chain of bonds joined the silica to the hafnia in 3 of 16 cells. The shift of such a cell is that of two separate faces with the oxide between them, and not of a bonded gate stack.", "check_against_measurements": "This method missed its check: for six elements, differences between mean shifts were 0.32 V off, where 0.25 was allowed and predicting no change gives 0.44. That supports a large change's direction, and not its size. The other quantities are unchecked. No measured shift was compared for Nd. No measured shift was compared for P.", "limits": "There is no silicon channel, gate metal or fixed charge, and the layer was put at the interface by hand. The potentials have no explicit long-range electrostatics. PET-MAD's energies favour large dipoles more than r²SCAN's do, so it probably exaggerates differences between layers. The slab's free faces can set its gap. The melt's height is fixed by an assumed volume for each oxide, which the added thickness mostly repeats.", "note": "This is one small glass. Its step scatters from glass to glass by 0.6 to 1.2 V, depending on the layer, so only the mean of many is a prediction. A state's shares are as our DFT code divides it among the atoms, and another division would give other shares.", "caution": "Some of these results are doubtful; see the notes after them.", "zero_of_the_shifts": "The blank only adds HfO₂ to HfO₂, which should shift nothing, yet its vacuum step lies 0.26 ± 0.05 V from that of the stack with no layer, for an unknown cause. So the zero of these shifts is unsure by about that much, and those from the blank were mostly more negative than the measured ones.", "threshold_shift_of_all_cells_V": {"mean": -0.519, "standard_error": 0.081, "cells": 128, "mean_from_the_stack_with_no_layer": -0.254}, "r2SCAN": {"vacuum_step_hafnia_less_silica_eV": -1.833, "slab_gap_eV": 3.758, "highest_filled_state_shares": {"O": 0.95, "Si": 0.01, "Hf": 0.01, "P": 0.02, "Nd": 0.02}, "lowest_empty_state_shares": {"O": 0.44, "Si": 0.0, "Hf": 0.56, "P": 0.0, "Nd": 0.0}, "threshold_shift_V": 0.158, "largest_force_left_eV_per_angstrom": 0.283, "dopants": {"Nd": {"effective_coordination_number": 4.74, "oxygen_bond_angstrom": 2.375, "share_of_its_oxygens_on_Si": 0.33, "share_of_its_oxygens_on_Hf": 0.62}, "P": {"effective_coordination_number": 3.95, "oxygen_bond_angstrom": 1.534, "share_of_its_oxygens_on_Si": 0.07, "share_of_its_oxygens_on_Hf": 0.67}}, "Si_O_Si_bridges": 42, "oxygens_on_one_Si": 12, "O_O_bonds": 0}, "structure_from_the_learned_potentials": {"cell_angstrom": [10.5, 10.5, 30.0], "elements": "O O O Si O O O Si Si Si O O O O Si O O O O O O O O O O Si Si O O O Si Si O Si O O Si O O O Si Si Si O Si O O Si O O O O O O O O Si O Si O O Si Si O Si O Si Si O Si O O O Hf O O Hf O O Hf O O O Hf O O Hf Hf Hf O O Hf Hf O O O Hf Hf O O O O O O O Hf O Hf Hf Hf O O O O O O O Hf O O Hf O O Hf O Hf O O O Hf Hf O Hf O O O O O O O O Hf Hf O P O O Nd P Nd O P Nd O O O O P O O O O O O O O O Nd", "tags": "100111011010110110000010100110101110001000001010011100100010110000110111221221111112122221112211212222122111121212221111221121111111212112222121111111111111111111111111", "positions_angstrom": [[8.969, 8.429, 14.108], [8.244, 7.063, 5.253], [1.873, 1.411, 7.072], [2.223, 3.016, 11.259], [1.717, 3.875, 12.501], [2.216, 6.242, 10.268], [1.326, 9.439, 7.341], [7.525, 7.421, 10.572], [10.118, 2.788, 9.698], [7.905, 9.722, 8.548], [9.045, 1.763, 13.638], [9.821, 8.393, 6.531], [8.977, 7.552, 11.457], [1.11, 3.229, 10.07], [4.308, 3.884, 6.461], [10.38, 2.443, 16.003], [9.522, 1.923, 10.925], [9.495, 9.501, 8.878], [7.973, 9.884, 5.337], [5.726, 4.216, 5.738], [7.394, 2.097, 5.605], [3.8, 10.243, 7.566], [3.814, 2.591, 14.575], [7.485, 3.846, 7.654], [7.672, 6.167, 9.461], [7.238, 3.66, 6.041], [0.405, 1.994, 6.821], [3.539, 3.774, 10.63], [2.418, 1.4, 11.435], [1.698, 5.361, 7.808], [9.283, 5.098, 15.719], [2.68, 9.256, 8.189], [4.924, 2.302, 12.475], [3.168, 10.492, 11.073], [7.172, 1.272, 11.754], [7.784, 0.582, 7.667], [1.443, 4.853, 6.277], [3.001, 4.612, 5.767], [5.871, 3.977, 14.044], [8.394, 4.509, 5.263], [8.338, 4.94, 8.512], [3.43, 1.327, 7.462], [1.965, 6.646, 8.747], [0.536, 7.417, 8.804], [5.712, 1.605, 11.22], [4.382, 4.26, 8.065], [9.25, 4.162, 9.601], [0.031, 8.687, 7.934], [7.431, 8.528, 7.51], [2.537, 9.786, 9.737], [0.57, 8.47, 12.445], [2.958, 9.435, 12.279], [0.649, 3.451, 6.184], [0.347, 5.81, 5.474], [7.264, 8.97, 9.901], [4.195, 2.248, 6.374], [9.213, 5.822, 5.789], [9.158, 5.789, 7.416], [8.737, 1.194, 12.15], [9.852, 1.128, 5.941], [3.473, 4.829, 15.546], [1.963, 8.688, 13.323], [8.248, 0.815, 6.113], [3.086, 7.684, 8.128], [8.273, 8.459, 6.094], [10.147, 2.132, 8.217], [8.981, 2.338, 15.185], [4.431, 3.3, 9.39], [3.798, 1.894, 8.934], [9.46, 8.676, 12.595], [8.466, 3.888, 15.012], [6.506, 7.029, 11.741], [9.143, 1.061, 22.472], [5.22, 9.897, 23.172], [9.142, 7.598, 18.245], [3.946, 2.755, 24.37], [5.419, 6.218, 22.86], [10.082, 9.929, 17.19], [9.484, 8.011, 21.975], [2.107, 4.289, 20.735], [2.83, 9.514, 20.626], [0.546, 7.484, 16.472], [4.881, 6.203, 20.786], [2.839, 7.78, 24.116], [1.58, 5.21, 17.304], [1.051, 4.431, 22.677], [5.313, 2.684, 22.83], [7.773, 1.018, 24.008], [0.381, 6.427, 22.66], [1.73, 9.526, 14.665], [3.468, 1.196, 19.006], [6.624, 0.534, 20.294], [2.599, 4.434, 23.979], [3.4, 9.735, 24.565], [8.992, 3.861, 22.165], [7.248, 6.922, 21.813], [10.48, 2.629, 22.936], [9.628, 0.399, 18.879], [6.018, 8.166, 23.661], [6.868, 6.005, 24.357], [3.805, 4.338, 22.334], [6.333, 4.403, 22.453], [4.29, 6.854, 18.642], [8.733, 9.539, 23.97], [1.144, 8.375, 23.207], [0.29, 6.385, 18.471], [6.05, 0.948, 18.354], [6.362, 0.456, 16.422], [4.746, 2.698, 18.833], [7.994, 7.639, 23.531], [5.69, 2.412, 20.603], [9.142, 2.688, 24.489], [8.21, 9.728, 19.92], [1.468, 2.764, 24.542], [1.569, 6.189, 24.421], [1.123, 0.772, 23.001], [0.824, 1.525, 18.683], [8.29, 7.682, 20.162], [5.966, 1.417, 14.57], [3.284, 3.919, 19.285], [10.23, 9.868, 22.408], [3.872, 7.808, 22.458], [5.665, 9.561, 21.092], [2.109, 0.802, 20.327], [6.156, 0.075, 24.747], [9.044, 8.31, 16.231], [0.239, 10.262, 20.471], [1.499, 2.468, 21.296], [1.89, 6.312, 21.187], [3.18, 7.653, 20.317], [0.77, 3.332, 17.562], [0.157, 5.331, 14.845], [7.905, 4.331, 23.855], [7.429, 9.371, 16.522], [6.436, 0.956, 22.443], [1.674, 7.721, 18.944], [0.508, 4.286, 19.449], [6.666, 2.77, 24.338], [9.298, 6.064, 23.867], [3.822, 0.958, 22.494], [4.024, 6.046, 24.379], [1.868, 6.201, 15.539], [2.698, 1.154, 24.14], [8.424, 1.871, 19.528], [5.43, 6.101, 19.324], [9.618, 6.153, 20.277], [9.114, 10.147, 12.084], [6.431, 6.404, 13.956], [4.665, 8.13, 15.681], [0.843, 5.88, 11.92], [4.903, 3.053, 16.762], [3.646, 3.379, 15.933], [8.266, 4.121, 20.0], [3.236, 7.667, 16.154], [6.758, 6.85, 19.188], [4.777, 0.324, 10.889], [4.778, 8.118, 14.155], [5.28, 2.609, 13.935], [5.829, 4.656, 18.966], [8.02, 1.522, 16.183], [5.714, 7.15, 16.162], [2.181, 7.062, 13.626], [5.836, 2.755, 10.054], [4.696, 9.596, 16.244], [2.472, 2.709, 16.616], [9.566, 4.732, 17.322], [8.341, 6.408, 15.661], [1.915, 9.558, 16.861]]}, "structure_after_r2SCAN": {"cell_angstrom": [10.5, 10.5, 30.0], "elements": "O O O Si O O O Si Si Si O O O O Si O O O O O O O O O O Si Si O O O Si Si O Si O O Si O O O Si Si Si O Si O O Si O O O O O O O O Si O Si O O Si Si O Si O Si Si O Si O O O Hf O O Hf O O Hf O O O Hf O O Hf Hf Hf O O Hf Hf O O O Hf Hf O O O O O O O Hf O Hf Hf Hf O O O O O O O Hf O O Hf O O Hf O Hf O O O Hf Hf O Hf O O O O O O O O Hf Hf O P O O Nd P Nd O P Nd O O O O P O O O O O O O O O Nd", "tags": "100111011010110110000010100110101110001000001010011100100010110000110111221221111112122221112211212222122111121212221111221121111111212112222121111111111111111111111111", "positions_angstrom": [[9.122, 8.581, 13.799], [8.244, 7.063, 5.253], [1.873, 1.411, 7.072], [2.302, 3.07, 11.176], [1.703, 3.916, 12.379], [2.249, 6.21, 10.243], [1.326, 9.439, 7.341], [7.527, 7.425, 10.494], [10.222, 2.863, 9.658], [7.905, 9.722, 8.548], [8.991, 1.627, 13.582], [9.821, 8.393, 6.531], [9.028, 7.552, 11.272], [1.257, 3.23, 9.915], [4.308, 3.884, 6.461], [10.446, 2.561, 15.753], [9.656, 2.12, 10.972], [9.495, 9.501, 8.878], [7.973, 9.884, 5.337], [5.726, 4.216, 5.738], [7.394, 2.097, 5.605], [3.8, 10.243, 7.566], [3.902, 2.746, 14.174], [7.485, 3.846, 7.654], [7.628, 6.146, 9.42], [7.238, 3.66, 6.041], [0.405, 1.994, 6.821], [3.672, 3.798, 10.63], [2.542, 1.461, 11.393], [1.698, 5.361, 7.808], [9.27, 5.184, 15.334], [2.68, 9.256, 8.189], [5.11, 2.261, 12.225], [3.25, 10.554, 10.966], [7.311, 1.166, 11.503], [7.784, 0.582, 7.667], [1.443, 4.853, 6.277], [3.001, 4.612, 5.767], [5.934, 4.144, 13.654], [8.394, 4.509, 5.263], [8.338, 4.94, 8.512], [3.43, 1.327, 7.462], [1.965, 6.646, 8.747], [0.536, 7.417, 8.804], [5.858, 1.525, 10.984], [4.382, 4.26, 8.065], [9.345, 4.233, 9.568], [0.031, 8.687, 7.934], [7.431, 8.528, 7.51], [2.508, 9.842, 9.701], [0.693, 8.457, 12.114], [3.094, 9.496, 12.166], [0.649, 3.451, 6.184], [0.347, 5.81, 5.474], [7.245, 8.987, 9.884], [4.195, 2.248, 6.374], [9.213, 5.822, 5.789], [9.158, 5.789, 7.416], [8.844, 1.199, 12.022], [9.852, 1.128, 5.941], [3.512, 5.012, 15.152], [2.016, 8.739, 13.088], [8.248, 0.815, 6.113], [3.086, 7.684, 8.128], [8.273, 8.459, 6.094], [10.147, 2.132, 8.217], [9.013, 2.355, 15.061], [4.488, 3.289, 9.355], [3.798, 1.894, 8.934], [9.6, 8.734, 12.282], [8.467, 3.879, 14.771], [6.527, 7.059, 11.669], [8.874, 1.231, 21.967], [4.951, 10.068, 22.668], [8.97, 7.677, 17.824], [3.677, 2.925, 23.866], [5.15, 6.388, 22.355], [10.031, 10.015, 16.798], [9.188, 8.221, 21.476], [1.922, 4.432, 20.304], [2.524, 9.684, 20.33], [0.465, 7.577, 16.144], [4.624, 6.3, 20.329], [2.57, 7.951, 23.612], [1.61, 5.433, 17.075], [0.782, 4.601, 22.172], [5.044, 2.855, 22.325], [7.504, 1.188, 23.504], [0.113, 6.597, 22.155], [1.652, 9.586, 14.387], [3.104, 0.986, 18.325], [6.453, 0.705, 19.86], [2.33, 4.604, 23.475], [3.131, 9.906, 24.06], [8.717, 4.033, 21.644], [6.979, 7.106, 21.324], [10.212, 2.799, 22.432], [9.336, 0.695, 18.277], [5.75, 8.337, 23.157], [6.599, 6.176, 23.853], [3.536, 4.508, 21.83], [6.065, 4.574, 21.948], [4.198, 7.04, 18.209], [8.464, 9.709, 23.466], [0.876, 8.546, 22.702], [0.189, 6.578, 18.141], [5.816, 1.024, 17.941], [6.327, 0.555, 16.07], [4.374, 2.575, 18.313], [7.725, 7.81, 23.027], [5.179, 2.422, 20.125], [8.873, 2.858, 23.985], [7.98, 9.891, 19.282], [1.199, 2.934, 24.038], [1.301, 6.36, 23.916], [0.854, 0.942, 22.497], [0.554, 1.746, 18.303], [8.046, 7.855, 19.671], [6.154, 1.679, 14.367], [2.708, 3.604, 18.714], [9.962, 10.038, 21.904], [3.604, 7.978, 21.954], [5.502, 9.662, 20.6], [1.815, 0.941, 19.869], [5.888, 0.245, 24.243], [9.042, 8.429, 15.829], [-0.052, 10.484, 19.968], [1.288, 2.635, 20.877], [1.664, 6.49, 20.634], [3.016, 7.884, 19.868], [0.835, 3.53, 17.279], [0.17, 5.425, 14.506], [7.636, 4.502, 23.351], [7.389, 9.497, 15.995], [6.167, 1.127, 21.939], [1.56, 8.02, 18.47], [0.252, 4.49, 19.102], [6.398, 2.941, 23.834], [9.029, 6.234, 23.363], [3.554, 1.129, 21.99], [3.755, 6.216, 23.874], [1.858, 6.36, 15.29], [2.43, 1.324, 23.636], [8.11, 2.08, 19.189], [5.206, 6.108, 18.888], [9.441, 6.38, 19.929], [9.357, 10.214, 11.756], [6.296, 6.467, 13.801], [4.621, 8.292, 15.437], [0.824, 5.914, 11.849], [4.875, 3.195, 16.374], [3.653, 3.549, 15.506], [8.145, 4.378, 19.446], [3.184, 7.854, 15.908], [6.689, 6.573, 18.807], [4.869, 0.282, 10.704], [4.735, 8.219, 13.921], [5.395, 2.759, 13.621], [5.348, 4.624, 18.559], [8.146, 1.585, 16.235], [5.676, 7.357, 15.977], [2.232, 7.114, 13.396], [5.944, 2.708, 9.856], [4.641, 9.788, 15.932], [2.445, 2.906, 16.131], [9.576, 4.92, 16.949], [8.303, 6.475, 15.192], [1.849, 9.719, 16.59]]}, "notes_on_the_results": {"known_limit": "Where our DFT code holds a lanthanide's 4f shell in the core, it uses pslibrary's PAW files with an added f projector. That projector was set by agreement with VASP, so a repeat in VASP isn't wholly independent. "}, "run_times": ["melt and quench of 2 cells with the learned potential PET-MAD, 64 runs (168 atoms): 2,090 to 5,038 s each on 4 vCPUs (AMD EPYC, Intel Xeon).", "r²SCAN relaxation in our DFT code, 128 runs (168 atoms): 156 to 801 s each on 16 vCPUs (AMD EPYC, Intel Xeon).", "HSE06 single point in our DFT code, 4 runs (168 atoms): 459 to 855 s each on 16 vCPUs (AMD EPYC, Intel Xeon)."]}